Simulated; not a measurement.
{"formula": "LuCu6O8", "space_group": "Fm-3m", "property": "plasma frequency and Fermi velocity", "method": {"name": "r²SCAN", "program": "The DFT code and BoltzTraP2 26.3.1", "known_error": "In our tests on 28 metals, its plasma frequencies missed the measured ones by 13% in the median and were mostly too high, most of all in the magnets Fe and FeSn, at 1.7 and 2.6 times the measured."}, "notes": ["BoltzTraP2 interpolated the bands from 781 irreducible k-points. The sums over the Fermi surface are at 300 K, without spin–orbit coupling, averaged over magnetic domains. The plasma frequency is Drude's, unscreened. All electrons are taken to have one mean free path λ, which isn't calculated. Correlations that make electrons heavier are left out.", "These are the figures of the magnetic order that is given, and can change much with that order.", "The remaining notes are on the crystal's structure and ground state.", "Without a U, r²SCAN can turn an insulating oxide or halide with moments into a metal.", "r²SCAN can give a metal moments that are too large, or that the real one lacks, and can choose the wrong order."], "caution": "Some of these results are doubtful; see the notes after them.", "structure": {"cell": {"a": 9.185}, "sites": [["Lu", "4a", 0, 0, 0], ["Cu", "24d", 0, 0.25, 0.25], ["O", "32f", 0.1432, 0.1432, 0.1432]], "relaxed_in": "r²SCAN", "starting_structure": "a calculated one, made by putting other elements into a structure from the Materials Project or the Crystallography Open Database and relaxing it with the learned potential PET-OMat"}, "values": {"plasma_frequency_eV": 0.93, "rms_fermi_velocity_1e5_m_per_s": 2.2, "resistivity_times_mean_free_path_1e-16_ohm_m2": 135, "spin_polarisation_of_current_percent": -48}, "ground_state": {"method": "r²SCAN", "program": "dft", "energy_above_hull_meV_per_atom": 44, "magnetic_order": "ferrimagnetic"}, "notes_on_the_results": {"notes": ["The mean plasma frequency is 0.48 eV for the majority spin and 0.80 eV for the minority spin, which add in squares. In these sums the two spins have 0.05 and 0.04 states per eV and atom, with root-mean-square velocities of 1.54 and 2.77 × 10⁵ m/s. With one relaxation time, the current's spin polarisation is 48%, in favour of the minority spin.", "In this method it has few carriers, whose number rests on a slight overlap of the bands, so these figures are only rough.", "The remaining notes are on the crystal's structure and ground state.", "In its magnetic order, a distortion strains the crystal by up to 0.4% and shifts atoms by up to 0.02 Å, which is averaged out in the structure that is given."]}, "run_times": {"this_property": ["r²SCAN single point with band energies, 8 runs (15 atoms, 8×8×8 k-mesh, spin-polarised): from 13 s (bands at 44 k-points) to 50 s (bands at 391 k-points) on 16 vCPUs (AMD EPYC), summing to 4.2 min.", "BoltzTraP2, band interpolation and Boltzmann transport, 4 runs (15 atoms): from 3 s (5 bands, 44 irreducible k-points) to 6 s (6 bands, 781 irreducible k-points) on 4 vCPUs (AMD EPYC), summing to 17 s.", "Together these used 69 vCPU-minutes."]}}